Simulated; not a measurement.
{"formula": "Ni4Rh7Ir", "space_group": "P-1", "property": "band gap", "method": {"name": "HSE06, without phonons or spin–orbit coupling", "program": "dft", "known_error": "In our tests HSE06 closed several narrow gaps, of up to 0.3 eV, and an optical one of 0.75 eV. A zero can also be false where the real crystal has a lower symmetry."}, "notes": ["The remaining notes are on the crystal's structure and ground state.", "r²SCAN can give a metal moments that are too large, or that the real one lacks, and can choose the wrong order."], "structure": {"cell": {"a": 4.585, "b": 5.265, "c": 6.934, "alpha": 100.75, "beta": 109.03, "gamma": 89.95}, "sites": [["Ni", "2i", 0.1646, 0.9158, 0.6631], ["Ni", "2i", 0.3323, 0.3321, 0.3339], ["Rh", "1a", 0, 0, 0], ["Rh", "2i", 0.1651, 0.4164, 0.662], ["Rh", "2i", 0.3341, 0.8354, 0.3392], ["Rh", "2i", 0.4985, 0.7508, 0.9961], ["Ir", "1c", 0, 0.5, 0]], "relaxed_in": "r²SCAN", "starting_structure": "a calculated one from the Alexandria database"}, "values": {"band_gap_eV": 0.0}, "ground_state": {"method": "r²SCAN", "program": "dft", "energy_above_hull_meV_per_atom": 46, "band_gap_eV": 0.0, "band_gap_with_spin_orbit_eV": 0.0, "magnetic_order": "ferromagnetic"}, "notes_on_the_results": {"notes": ["Neither spin has a gap at the Fermi level in HSE06."]}, "run_times": {"this_property": ["HSE06 single point with band energies (12 atoms, 96 k-points, bands at 10 k-points, spin-polarised): 2.2 min on 16 vCPUs (AMD EPYC).", "HSE06 single point (12 atoms, 96 k-points, spin-polarised): 2.1 min on 16 vCPUs (AMD EPYC).", "Together these used 69 vCPU-minutes."]}}